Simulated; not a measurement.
{"material": "Cmcm TaB(010) on Pm-3m LaZn(110)", "family": "joints between two conductors", "design": {"substrate": "LaZn", "film": "TaB", "fit": 1}, "method": "One abrupt interface between two stoichiometric slabs in vacuum, at 0 K, with the film strained to the substrate. Indices are on the axes of each space group's standard setting. Each crystal was relaxed beforehand in r²SCAN+rVV10 in VASP. The learned potential PET-MAD ranked its faces and endings, and with D3 chose the arrangement, and but for magnetic metals and some other magnets set the film's thinning and inner displacements and each slab's far face, which DFT holds as they are. r²SCAN+rVV10 in our DFT code (PAW, 480 eV, dipole correction) relaxed up to 6 Å on each side of the interface, and the same atoms of each slab alone, for up to three pairs of endings. The values are those of the pair with the highest work of separation less the cost of its two cuts, which is the potential's less what the bare slabs gain in DFT.", "check_against_measurements": {"summary": "The works were compared with published values for 30 pairs. The 6 pairs of solid elements, whose values rest on estimated surface energies, were 0.27 J/m² off (root mean square), but the 24 of a metal on a carbide, nitride or boride, mostly measured as liquid drops and then raised by 28% (the median by which the solid metals' calculated surface energies exceed their liquids' measured surface tensions), were 1.3 J/m² too high on average, and their differences hardly beat predicting none (1.15 against 1.26 J/m²). The work functions of 41 faces, nearly all of elements, were 0.31 eV off, and 0.11 eV too low on average. Works between other compounds, and the distance, are unchecked. About a fifth of the library was added after this comparison: most of its magnets, ordered alloys and semimetals, every crystal of over 24 atoms, and those with Pr, Nd or a noble gas.", "properties": {"work of separation": {"bar": "missed, with an error in a change of 1.18 J/m², against a bar of 0.45 and 1.44 for predicting no change", "least_change_taken_as_resolved": "1.45 J/m²"}, "contact potential": {"bar": "missed, with an error in a change of 0.41 eV, against a bar of 0.30 and 0.82 for predicting no change", "least_change_taken_as_resolved": "0.45 eV"}}}, "warnings": ["Nothing tests how far the two crystals would react in time, or whether this interface could be grown. Other faces, endings or oxygen contents can give very different values."], "substrate": {"formula": "LaZn", "space_group": "Pm-3m", "lattice_lengths_A": [3.736, 3.736, 3.736], "face": "(110)", "cells_in_the_ending": 1, "outer_planes_before_relaxing": "LaZn, LaZn at 2.6 Å", "on_the_relaxed_bare_face": "each element's outermost atom lies at a depth of 0.0 Å for La and 0.2 Å for Zn", "bare_work_function_eV": 3.12}, "film": {"formula": "TaB", "space_group": "Cmcm", "lattice_lengths_A": [3.273, 8.664, 3.15], "face": "(010)", "cells_in_the_ending": 1, "outer_planes_before_relaxing": "Ta, B at 0.7 Å, B at 1.8 Å, Ta at 2.5 Å", "on_the_relaxed_bare_face": "each element's outermost atom lies at a depth of 0.0 Å for Ta and 0.8 Å for B", "note": "The lattice lengths are the unstrained crystal's, and the bare levels the strained film's.", "bare_work_function_eV": 4.59}, "fit": "6 cells of TaB(010) on 3 of LaZn(110), with [100] along [1-11], in 59.2 Å² and 102 atoms; the film is strained by −1.1% and −3.2% in the plane and +1.4% along its normal", "values": {"work_of_separation_J_per_m2": 3.74, "shortest_distance_across_A": 2.53, "contact_potential_eV": 1.47}, "standard_errors": {}, "definitions": {"work_of_separation_J_per_m2": "The energy to part the interface into two relaxed slabs, with the film still strained.", "shortest_distance_across_A": "The shortest distance between an atom of the substrate and one of the film.", "contact_potential_eV": "The film's work function less the substrate's, on the bare faces that join."}, "search": ["the learned potential PET-MAD, with D3's dispersion, relaxed 32 placings of 2 pairs of endings, and has a work of separation of 3.62 J/m² for this one", "LaZn ends, before relaxing and in one cell of its face, in LaZn, LaZn at 2.6 Å", "TaB ends, before relaxing and in one cell of its face, in Ta, B at 0.7 Å, B at 1.8 Å, Ta at 2.5 Å"], "other_endings": ["in the same DFT with TaB ending in B, Ta at 0.7 Å, Ta at 2.5 Å, which ranks 1.35 J/m² behind: contact potential +1.72 eV and work of separation 2.53 J/m², with a bare work function of 4.84 eV for TaB and B–Zn nearest across (its joined cell's furthest atom, of Zn, moved 0.87 Å)"], "bonding": "shortest distance across 2.53 Å (B–Zn, the film's atom first); contacts within 1.17 times their covalent radii and 0.7 Å of both atoms' shortest: Ta–Zn 20.3 per nm² at 2.73–2.86 Å, B–La 5.1 per nm² at 3.18–3.24 Å, Ta–La 20.3 per nm² at 3.21–3.37 Å", "structure": {"cell_A": [[3.736, 5.284, 0.0], [-7.473, 5.284, 0.0], [0.0, 0.0, 38.4]], "symbols": "La Zn La Zn La Zn La Zn La Zn La Zn La Zn La Zn La Zn La Zn La Zn La Zn La Zn La Zn La Zn Ta B B Ta Ta B B Ta Ta B B Ta Ta B B Ta Ta B B Ta Ta B B Ta Ta B B Ta Ta B B Ta Ta B B Ta Ta B B Ta Ta B B Ta Ta B B Ta Ta B B Ta Ta B B Ta Ta B B Ta Ta B B Ta Ta B B Ta Ta B B Ta", "substrate_atoms": 30, "positions_from_the_learned_potential_A": [[-3.74, 5.27, 7.19], [-1.86, 7.91, 7.32], [-3.73, 7.93, 9.87], [-1.86, 5.29, 9.7], [-3.74, 5.28, 12.42], [-1.87, 7.93, 12.42], [-3.94, 8.17, 15.09], [-1.84, 5.37, 14.79], [-3.18, 6.04, 17.45], [-1.19, 8.68, 18.21], [-3.74, 10.55, 7.19], [-5.6, 7.91, 7.32], [0.0, 2.64, 9.87], [-5.6, 5.29, 9.7], [0.0, 0.0, 12.42], [-5.6, 7.93, 12.42], [-0.17, 2.45, 15.04], [-5.47, 5.37, 14.91], [-7.36, 5.29, 17.37], [-5.53, 7.93, 18.18], [-0.0, 5.27, 7.19], [-1.86, 2.63, 7.32], [-3.73, 2.64, 9.87], [1.87, 5.29, 9.7], [0.0, 5.28, 12.42], [-1.87, 2.64, 12.42], [-3.84, 2.76, 15.29], [1.56, 5.34, 15.01], [-0.37, 4.56, 17.42], [-2.38, 1.94, 18.1], [-3.96, 4.85, 31.21], [-4.27, 7.05, 30.4], [-3.03, 6.17, 29.45], [-3.34, 8.37, 28.67], [-3.03, 6.17, 26.84], [-3.34, 8.37, 26.09], [-3.96, 4.84, 25.07], [-4.27, 7.05, 24.31], [-3.96, 4.85, 22.48], [-4.28, 7.05, 21.69], [-3.03, 6.17, 20.7], [-3.35, 8.36, 19.91], [-2.09, 7.49, 31.21], [-6.14, 4.4, 30.4], [-4.9, 3.52, 29.45], [-5.21, 5.72, 28.67], [-4.89, 3.52, 26.84], [-5.21, 5.72, 26.09], [-2.09, 7.49, 25.07], [-6.14, 4.4, 24.31], [-2.1, 7.48, 22.47], [-6.14, 4.4, 21.69], [-4.9, 3.52, 20.74], [-5.21, 5.71, 19.91], [-6.45, 6.61, 31.21], [0.71, 3.52, 30.4], [-5.52, 7.93, 29.45], [1.64, 4.84, 28.67], [-5.52, 7.93, 26.84], [1.64, 4.84, 26.09], [-6.45, 6.6, 25.07], [0.71, 3.52, 24.31], [-6.45, 6.6, 22.47], [0.71, 3.52, 21.69], [-5.52, 7.93, 20.74], [1.64, 4.87, 19.91], [-4.58, 9.25, 31.21], [-1.16, 0.88, 30.4], [-7.39, 5.28, 29.45], [-0.22, 2.2, 28.67], [-7.39, 5.28, 26.84], [-0.22, 2.2, 26.09], [-4.58, 9.25, 25.07], [-1.16, 0.88, 24.31], [-4.58, 9.25, 22.47], [-1.16, 0.89, 21.69], [-7.39, 5.29, 20.7], [-0.23, 2.21, 19.9], [-1.47, 3.08, 31.21], [-1.78, 5.28, 30.4], [-0.54, 4.4, 29.45], [-0.85, 6.6, 28.67], [-0.54, 4.4, 26.84], [-0.85, 6.61, 26.09], [-1.47, 3.08, 25.07], [-1.78, 5.28, 24.31], [-1.47, 3.08, 22.47], [-1.78, 5.29, 21.7], [-0.53, 4.4, 20.71], [-0.84, 6.59, 19.93], [0.4, 5.73, 31.21], [-3.65, 2.64, 30.4], [-2.4, 1.76, 29.45], [-2.71, 3.96, 28.67], [-2.4, 1.76, 26.84], [-2.72, 3.96, 26.09], [0.4, 5.72, 25.07], [-3.65, 2.64, 24.31], [0.4, 5.72, 22.48], [-3.65, 2.64, 21.7], [-2.41, 1.77, 20.74], [-2.71, 3.97, 19.93]], "relaxed_positions_A": [[-3.74, 5.27, 7.19], [-1.86, 7.91, 7.32], [-3.73, 7.93, 9.87], [-1.86, 5.29, 9.7], [-3.74, 5.28, 12.42], [-1.87, 7.93, 12.42], [-3.72, 8.13, 15.03], [-1.85, 5.31, 14.81], [-3.15, 6.1, 17.53], [-1.19, 8.74, 18.25], [-3.74, 10.55, 7.19], [-5.6, 7.91, 7.32], [0.0, 2.64, 9.87], [-5.6, 5.29, 9.7], [0.0, 0.0, 12.42], [-5.6, 7.93, 12.42], [-0.01, 2.48, 15.03], [-5.36, 5.35, 15.05], [-7.42, 5.29, 17.47], [-5.55, 7.93, 18.22], [-0.0, 5.27, 7.19], [-1.86, 2.63, 7.32], [-3.73, 2.64, 9.87], [1.87, 5.29, 9.7], [0.0, 5.28, 12.42], [-1.87, 2.64, 12.42], [-3.72, 2.67, 15.35], [1.65, 5.27, 15.06], [-0.47, 4.5, 17.53], [-2.43, 1.85, 18.23], [-3.99, 4.86, 31.27], [-4.3, 7.06, 30.46], [-3.05, 6.18, 29.51], [-3.36, 8.38, 28.73], [-3.05, 6.18, 26.9], [-3.36, 8.38, 26.15], [-3.99, 4.85, 25.13], [-4.3, 7.06, 24.37], [-3.99, 4.86, 22.51], [-4.3, 7.05, 21.7], [-3.05, 6.17, 20.71], [-3.37, 8.37, 19.93], [-2.12, 7.5, 31.27], [-6.17, 4.41, 30.46], [-4.92, 3.53, 29.51], [-5.23, 5.73, 28.73], [-4.92, 3.53, 26.9], [-5.23, 5.73, 26.15], [-2.12, 7.5, 25.13], [-6.17, 4.41, 24.37], [-2.12, 7.49, 22.51], [-6.17, 4.41, 21.7], [-4.92, 3.53, 20.78], [-5.24, 5.73, 19.94], [-6.48, 6.62, 31.27], [0.68, 3.53, 30.46], [-5.54, 7.94, 29.51], [1.62, 4.85, 28.73], [-5.54, 7.94, 26.9], [1.62, 4.85, 26.15], [-6.48, 6.61, 25.13], [0.69, 3.53, 24.37], [-6.48, 6.61, 22.51], [0.68, 3.54, 21.7], [-5.54, 7.94, 20.78], [1.62, 4.86, 19.94], [-4.61, 9.26, 31.27], [-1.19, 0.89, 30.46], [-7.41, 5.29, 29.51], [-0.25, 2.21, 28.73], [-7.41, 5.29, 26.9], [-0.25, 2.21, 26.15], [-4.61, 9.26, 25.13], [-1.18, 0.89, 24.37], [-4.6, 9.26, 22.51], [-1.18, 0.89, 21.7], [-7.41, 5.29, 20.71], [-0.25, 2.22, 19.92], [-1.5, 3.09, 31.27], [-1.81, 5.29, 30.46], [-0.56, 4.41, 29.51], [-0.87, 6.61, 28.73], [-0.56, 4.41, 26.9], [-0.87, 6.61, 26.15], [-1.5, 3.09, 25.13], [-1.81, 5.29, 24.37], [-1.49, 3.1, 22.51], [-1.81, 5.29, 21.69], [-0.56, 4.41, 20.72], [-0.86, 6.63, 19.95], [0.37, 5.74, 31.27], [-3.68, 2.65, 30.46], [-2.43, 1.77, 29.51], [-2.74, 3.97, 28.73], [-2.43, 1.77, 26.9], [-2.74, 3.97, 26.15], [0.37, 5.73, 25.13], [-3.67, 2.65, 24.37], [0.37, 5.73, 22.51], [-3.68, 2.65, 21.73], [-2.43, 1.78, 20.78], [-2.75, 3.96, 19.95]], "largest_force_eV_per_A": 0.047}, "run_times": ["structure search with the learned potential PET-MAD and D3 (102 atoms): 114 s on 16 vCPUs (Intel Xeon).", "r²SCAN+rVV10 relaxation of a slab in our DFT code, 4 runs (72 to 102 atoms): 124 to 559 s each on 16 vCPUs (Intel Xeon).", "r²SCAN+rVV10 single point of a slab in our DFT code, 5 runs (30 to 102 atoms): 50 to 233 s each on 16 vCPUs (Intel Xeon).", "r²SCAN+rVV10 relaxation of a slab in our DFT code (30 atoms): 226 s on 16 vCPUs (Intel Xeon)."]}